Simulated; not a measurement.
{"series": "the step H in the O vacancy → the vacancy + H on a nearby anion, in a cell of charge +1, at the O vacancy of amorphous Al₂O₃ in a stack of amorphous Al₂O₃ on β-Ga₂O₃(-201), by its depth at interface 1, β-Ga₂O₃(-201) under amorphous Al₂O₃", "what_changes": "its depth, and with it the local bonds and strain, which differ from site to site", "about": "These values are gathered from the members' own records, and the series may have further members that aren't given here. A pair of members is compared in the methods that have both. The methods disagree on it if two put it in opposite orders, each by more than any stated margin, and it's otherwise too close to tell if one is within that margin. Signs are counted likewise. A percentage is null where the mean size is within the margin. Agreement between methods doesn't show that they're right.", "quantities": [{"quantity": "the barrier from the start, in eV", "methods_and_checks": ["Plane-wave PAW DFT, with waves that fade out about a cutoff of 510 eV and end at 561, the one k-point (¼, ¼, ¼) and 0.01 eV of Gaussian smearing. A learned potential proposed each route, and r²SCAN and HSE06 each relaxed its ends and its elastic band, unless a member's note says otherwise. The other hybrids are single points on HSE06's path, and the other functionals on r²SCAN's. Each member has its own lowest route, so the partner atoms can differ, as well as what the series changes. A route has a start and an end. Each is this route's own local minimum, with the reactants or the products side by side, and their lowest form can lie well under it. Against 10 measured activation energies of H₂'s reaction with dangling bonds and of the H's loss, with zero-point terms, HSE06 was 0.35 eV off on average (16% of their size). That missed our marks, but beat predicting no change between like cases. The others' mean misses were: HISS 0.36 eV (17%), r²SCAN 0.39 eV (18%). At the Si and Ge of a channel, its barriers counted from H₂ in the gas were on average 0.33 eV too low (21%), and its energies to free an H atom 0.48 eV too high (18%). Some of the measured barriers count from H₂ dissolved in the oxide, which could move that first error by 0.1 eV (6%) either way. Those are all in Si, SiGe, SiC or SiO₂, and no other material's, passivant's or step's energy was checked. On amorphous Al₂O₃ on β-Ga₂O₃(-201): The Al₂O₃ has partly ordered, following the crystal, with its O in five planes, so it is no true glass, though its band edges are taken as the glass's."], "members": [{"member": "at a depth of 1.1 Å (O253, which was bonded to three Al)", "note": "In r²SCAN the end lies under 0.03 eV below the top, and so is hardly a minimum. In r²SCAN another route's end, with the products placed otherwise, lies 0.07 eV under this one's, so the barrier from there is that much higher.", "HSE06": 2.11, "HISS": 2.38, "r²SCAN": 2.19}, {"member": "at a depth of 1.4 Å (O264, which was bonded to three Al)", "note": "In r²SCAN another route's end, with the products placed otherwise, lies 0.19 eV under this one's, so the barrier from there is that much higher. The two paths differ in whether Al175–O211 changes, so some of the functionals' spread may come from that.", "HSE06": 2.84, "HISS": 3.04, "r²SCAN": 2.9}, {"member": "at a depth of 3.1 Å (O211, which was bonded to three Al)", "note": "In r²SCAN another route's start, with the reactants placed otherwise, lies 0.08 eV under this one's, so the barrier from there is that much higher.", "HSE06": 2.83, "HISS": 3.0, "r²SCAN": 3.02}, {"member": "at a depth of 5.0 Å (O270, which was bonded to three Al)", "note": "In r²SCAN another route's start, with the reactants placed otherwise, lies 0.35 eV under this one's, so the barrier from there is that much higher. The two paths differ in whether Al181–O250 changes, so some of the functionals' spread may come from that.", "HSE06": 2.68, "HISS": 2.91, "r²SCAN": 2.71}], "agreement": {"margin": 0.05, "all methods": {"on_each_member's_sign": {"agree": 4, "disagree": 0}, "on_each_pair's_order": {"agree": 5, "disagree": 0, "too_close_to_tell": 1}}, "HISS against HSE06": {"on_each_member's_sign": {"agree": 4, "disagree": 0}, "on_each_pair's_order": {"agree": 5, "disagree": 0, "too_close_to_tell": 1}, "mean_difference": 0.218, "mean_absolute_difference_as_percent_of_the_mean_size": 8.3, "mean_absolute_difference_in_changes_between_members_as_percent_of_their_mean_size": 14.1}, "r²SCAN against HSE06": {"on_each_member's_sign": {"agree": 4, "disagree": 0}, "on_each_pair's_order": {"agree": 5, "disagree": 0, "too_close_to_tell": 1}, "mean_difference": 0.09, "mean_absolute_difference_as_percent_of_the_mean_size": 3.4, "mean_absolute_difference_in_changes_between_members_as_percent_of_their_mean_size": 21.4}}}, {"quantity": "the reverse barrier, in eV", "methods_and_checks": ["Plane-wave PAW DFT, with waves that fade out about a cutoff of 510 eV and end at 561, the one k-point (¼, ¼, ¼) and 0.01 eV of Gaussian smearing. A learned potential proposed each route, and r²SCAN and HSE06 each relaxed its ends and its elastic band, unless a member's note says otherwise. The other hybrids are single points on HSE06's path, and the other functionals on r²SCAN's. Each member has its own lowest route, so the partner atoms can differ, as well as what the series changes. A route has a start and an end. Each is this route's own local minimum, with the reactants or the products side by side, and their lowest form can lie well under it. Against 10 measured activation energies of H₂'s reaction with dangling bonds and of the H's loss, with zero-point terms, HSE06 was 0.35 eV off on average (16% of their size). That missed our marks, but beat predicting no change between like cases. The others' mean misses were: HISS 0.36 eV (17%), r²SCAN 0.39 eV (18%). At the Si and Ge of a channel, its barriers counted from H₂ in the gas were on average 0.33 eV too low (21%), and its energies to free an H atom 0.48 eV too high (18%). Some of the measured barriers count from H₂ dissolved in the oxide, which could move that first error by 0.1 eV (6%) either way. Those are all in Si, SiGe, SiC or SiO₂, and no other material's, passivant's or step's energy was checked. On amorphous Al₂O₃ on β-Ga₂O₃(-201): The Al₂O₃ has partly ordered, following the crystal, with its O in five planes, so it is no true glass, though its band edges are taken as the glass's."], "members": [{"member": "at a depth of 1.1 Å (O253, which was bonded to three Al)", "note": "In r²SCAN the end lies under 0.03 eV below the top, and so is hardly a minimum. In r²SCAN another route's end, with the products placed otherwise, lies 0.07 eV under this one's, so the barrier from there is that much higher.", "HSE06": 0.08, "HISS": 0.1, "r²SCAN": 0.02}, {"member": "at a depth of 1.4 Å (O264, which was bonded to three Al)", "note": "In r²SCAN another route's end, with the products placed otherwise, lies 0.19 eV under this one's, so the barrier from there is that much higher. The two paths differ in whether Al175–O211 changes, so some of the functionals' spread may come from that.", "HSE06": 0.95, "HISS": 1.05, "r²SCAN": 0.82}, {"member": "at a depth of 3.1 Å (O211, which was bonded to three Al)", "note": "In r²SCAN another route's start, with the reactants placed otherwise, lies 0.08 eV under this one's, so the barrier from there is that much higher.", "HSE06": 0.18, "HISS": 0.17, "r²SCAN": 0.17}, {"member": "at a depth of 5.0 Å (O270, which was bonded to three Al)", "note": "In r²SCAN another route's start, with the reactants placed otherwise, lies 0.35 eV under this one's, so the barrier from there is that much higher. The two paths differ in whether Al181–O250 changes, so some of the functionals' spread may come from that.", "HSE06": 0.65, "HISS": 0.73, "r²SCAN": 0.51}], "agreement": {"margin": 0.05, "all methods": {"on_each_member's_sign": {"agree": 3, "disagree": 0, "too_close_to_tell": 1}, "on_each_pair's_order": {"agree": 6, "disagree": 0}}, "HISS against HSE06": {"on_each_member's_sign": {"agree": 4, "disagree": 0}, "on_each_pair's_order": {"agree": 6, "disagree": 0}, "mean_difference": 0.0475, "mean_absolute_difference_as_percent_of_the_mean_size": 11.3, "mean_absolute_difference_in_changes_between_members_as_percent_of_their_mean_size": 12.7}, "r²SCAN against HSE06": {"on_each_member's_sign": {"agree": 3, "disagree": 0, "too_close_to_tell": 1}, "on_each_pair's_order": {"agree": 6, "disagree": 0}, "mean_difference": -0.085, "mean_absolute_difference_as_percent_of_the_mean_size": 18.3, "mean_absolute_difference_in_changes_between_members_as_percent_of_their_mean_size": 14.9}}}, {"quantity": "the reaction energy, in eV", "methods_and_checks": ["Plane-wave PAW DFT, with waves that fade out about a cutoff of 510 eV and end at 561, the one k-point (¼, ¼, ¼) and 0.01 eV of Gaussian smearing. A learned potential proposed each route, and r²SCAN and HSE06 each relaxed its ends and its elastic band, unless a member's note says otherwise. The other hybrids are single points on HSE06's path, and the other functionals on r²SCAN's. Each member has its own lowest route, so the partner atoms can differ, as well as what the series changes. A route has a start and an end. Each is this route's own local minimum, with the reactants or the products side by side, and their lowest form can lie well under it. Against 10 measured activation energies of H₂'s reaction with dangling bonds and of the H's loss, with zero-point terms, HSE06 was 0.35 eV off on average (16% of their size). That missed our marks, but beat predicting no change between like cases. The others' mean misses were: HISS 0.36 eV (17%), r²SCAN 0.39 eV (18%). At the Si and Ge of a channel, its barriers counted from H₂ in the gas were on average 0.33 eV too low (21%), and its energies to free an H atom 0.48 eV too high (18%). Some of the measured barriers count from H₂ dissolved in the oxide, which could move that first error by 0.1 eV (6%) either way. Those are all in Si, SiGe, SiC or SiO₂, and no other material's, passivant's or step's energy was checked. On amorphous Al₂O₃ on β-Ga₂O₃(-201): The Al₂O₃ has partly ordered, following the crystal, with its O in five planes, so it is no true glass, though its band edges are taken as the glass's."], "members": [{"member": "at a depth of 1.1 Å (O253, which was bonded to three Al)", "note": "In r²SCAN the end lies under 0.03 eV below the top, and so is hardly a minimum. In r²SCAN another route's end, with the products placed otherwise, lies 0.07 eV under this one's, so the barrier from there is that much higher.", "HSE06": 2.03, "HISS": 2.28, "r²SCAN": 2.17}, {"member": "at a depth of 1.4 Å (O264, which was bonded to three Al)", "note": "In r²SCAN another route's end, with the products placed otherwise, lies 0.19 eV under this one's, so the barrier from there is that much higher. The two paths differ in whether Al175–O211 changes, so some of the functionals' spread may come from that.", "HSE06": 1.88, "HISS": 2.0, "r²SCAN": 2.08}, {"member": "at a depth of 3.1 Å (O211, which was bonded to three Al)", "note": "In r²SCAN another route's start, with the reactants placed otherwise, lies 0.08 eV under this one's, so the barrier from there is that much higher.", "HSE06": 2.64, "HISS": 2.83, "r²SCAN": 2.85}, {"member": "at a depth of 5.0 Å (O270, which was bonded to three Al)", "note": "In r²SCAN another route's start, with the reactants placed otherwise, lies 0.35 eV under this one's, so the barrier from there is that much higher. The two paths differ in whether Al181–O250 changes, so some of the functionals' spread may come from that.", "HSE06": 2.03, "HISS": 2.18, "r²SCAN": 2.21}], "agreement": {"margin": 0.05, "all methods": {"on_each_member's_sign": {"agree": 4, "disagree": 0}, "on_each_pair's_order": {"agree": 5, "disagree": 0, "too_close_to_tell": 1}}, "HISS against HSE06": {"on_each_member's_sign": {"agree": 4, "disagree": 0}, "on_each_pair's_order": {"agree": 5, "disagree": 0, "too_close_to_tell": 1}, "mean_difference": 0.178, "mean_absolute_difference_as_percent_of_the_mean_size": 8.3, "mean_absolute_difference_in_changes_between_members_as_percent_of_their_mean_size": 18.9}, "r²SCAN against HSE06": {"on_each_member's_sign": {"agree": 4, "disagree": 0}, "on_each_pair's_order": {"agree": 5, "disagree": 0, "too_close_to_tell": 1}, "mean_difference": 0.183, "mean_absolute_difference_as_percent_of_the_mean_size": 8.5, "mean_absolute_difference_in_changes_between_members_as_percent_of_their_mean_size": 10.1}}}]}